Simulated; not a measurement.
{"formula": "FeCo2CuN", "space_group": "P4/mmm", "property": "electric field gradients and quadrupole couplings", "method": {"name": "r²SCAN", "program": "dft", "known_error": "In our tests on 74 crystals, none a known magnet or with a U, 83 quadrupole couplings lay typically 10% from the measured ones, but small ones can be far off, and in four salts with nearly degenerate d orbitals Fe's Mössbauer splittings were mostly 1.6 to 3 times too large."}, "notes": ["The gradients are for atoms at rest. Vzz is the tensor's principal value of largest size. A coupling is the size of eQVzz/h, for the isotope's tabulated quadrupole moment Q (Stone, IAEA, INDC(NDS)-0833, 2021).", "The gradients are those of the magnetic state, whose order, uneven filling of the orbitals or slight distortion can give a site a gradient or an asymmetry that the structure's symmetry forbids. Where it makes a site's atoms differ, the largest is given. An NQR line leaves out the hyperfine field of that order, which would split it.", "The remaining notes are on the crystal's structure and ground state.", "r²SCAN can give a metal moments that are too large, or that the real one lacks, and can choose the wrong order.", "r²SCAN puts the magnetic metals Cr, Fe and Co too low in energy beside many of their compounds, so this crystal's energy above the hull may be too high."], "caution": "Some of these results are doubtful; see the notes after them.", "values": {"sites": {"Fe": {"Vzz_1e21_V_per_m2": -9.05, "asymmetry": 0.0}, "Co": {"Vzz_1e21_V_per_m2": -6.42, "asymmetry": 0.61, "isotope": "59Co", "quadrupole_coupling_size_MHz": 65.2, "highest_NQR_line_MHz": 13.4}, "Cu": {"Vzz_1e21_V_per_m2": -0.17, "asymmetry": 0.0, "Vzz_axis": "along c", "isotope": "63Cu", "quadrupole_coupling_size_MHz": 0.889, "highest_NQR_line_MHz": 0.445}, "N": {"Vzz_1e21_V_per_m2": -0.03}}}, "structure": {"cell": {"a": 3.715, "c": 3.795}, "sites": [["Fe", "1a", 0, 0, 0], ["Co", "2e", 0, 0.5, 0.5], ["Cu", "1c", 0.5, 0.5, 0], ["N", "1b", 0, 0, 0.5]], "relaxed_in": "r²SCAN", "starting_structure": "a calculated one from the Alexandria database"}, "ground_state": {"method": "r²SCAN", "program": "dft", "energy_above_hull_meV_per_atom": 108, "magnetic_order": "ferromagnetic"}, "notes_on_the_results": {"notes": ["At Cu, a coarser mesh of k-points changes the gradient by 22%.", "By Löwdin's projections, Cu's d orbitals hold 9.76 electrons, and dxy + dx²−y² − (dxz + dyz)/2 − dz² is −0.01, with z along the axis of Vzz. These counts move charge from anions to cations, so they compare only between sites with like neighbours, and to about 0.03 electron. A positive imbalance makes Vzz more positive, but uneven p orbitals, which aren't counted, often outweigh it.", "At Fe, Co and N, a coarser mesh of k-points may change the gradient by up to a quarter, or by 0.04 × 10²¹ V/m² where it is small.", "At N the asymmetry comes out as 0.00, and 14N's coupling and highest NQR line as 0.015 and 0.011 MHz. Only Vzz is given as a value, and it shows only that the gradient is near zero, since in a metal so small a one may be mostly the k-mesh's noise."]}, "run_times": {"this_property": ["r²SCAN single point with electric field gradients (5 atoms, 7,260 k-points, spin-polarised): 42 s on 16 vCPUs (AMD EPYC).", "r²SCAN single point with electric field gradients (5 atoms, 3,528 k-points, spin-polarised): 89 s on 4 vCPUs (AMD EPYC).", "r²SCAN single point (5 atoms, 1,694 k-points, spin-polarised): 62 s on 4 vCPUs (AMD EPYC).", "Together these used 21 vCPU-minutes."]}}